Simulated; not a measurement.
{"formula": "SrCa5Mg2", "space_group": "Immm", "property": "Bader charges", "method": {"name": "r²SCAN, with Bader's analysis of the density", "program": "our DFT code", "known_error": "In our tests on over 100 crystals, our DFT code's and VASP's mean charges of an element differed by 0.01 e in the median, and by about 0.3 e at most, in perchlorates, where our DFT code's match a calculation with all the electrons."}, "notes": ["Sites are numbered by element in the order of the structure's list, and are given only where an element's atoms differ by 0.05 e or more.", "A Bader charge is not an oxidation state: in a salt it's usually smaller, and in an alloy it also counts how the atoms share the space.", "Our own script averages the atoms' charges, and gives any maximum of the density on a bond between two like atoms of a non-metal or metalloid to those atoms."], "caution": "Some of these results are doubtful; see the notes after them.", "structure": {"cell": {"a": 3.968, "b": 11.416, "c": 14.09}, "sites": [["Sr", "2a", 0, 0, 0], ["Ca", "2d", 0.5, 0, 0.5], ["Ca", "8l", 0, 0.2204, 0.361], ["Mg", "4j", 0.5, 0, 0.2437]], "relaxed_in": "r²SCAN", "starting_structure": "a calculated one from the Alexandria database"}, "values": {"mean_charges_e": null}, "ground_state": {"method": "r²SCAN", "program": "our DFT code", "energy_above_hull_meV_per_atom": 81, "magnetic_order": "ferromagnetic", "kind_of_order_is_decided_in_this_method": false}, "notes_on_the_results": {"notes": ["A run for this analysis departs from the ground state's: a moment differs by 0.41 μB. So one of the two isn't converged, or they are in different states. For that reason its figures, which follow, don't count as the crystal's values.", "Bader charges, in e, as each element's mean: Sr +1.04, Ca +0.84 and Mg −2.09.", "The density has maxima away from the nuclei, whose 1.05 electrons per formula unit belong to no atom.", "Where an element's atoms differ, their charges by site are: Ca1 +0.65 and Ca2 +0.89.", "The atoms' regions have mean volumes, in Å³, of: Sr 31.0, Ca 26.8 and Mg 67.4. They leave out 6% of the cell, where the density is under 0.001 electrons per bohr³ or belongs to no atom.", "The remaining notes are on the crystal's structure and ground state.", "The magnetic order is undecided, since no order with opposed spins was tried. DFT often gives a metal weak moments that the real one lacks, so this one's may not be real."]}, "run_times": {"this_property": ["Our DFT code, r²SCAN single point with Bader charges, 2 runs (8 atoms, 324 k-points, spin-polarised): 1.8 to 2.2 min each on 16 vCPUs (AMD EPYC)."]}}